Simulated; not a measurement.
{"subject": "Si with B on 1.56% of the Si sites (7.7×10²⁰ cm⁻³)", "series": ["Dopants on 1.56% of the Si sites of Si (7.7×10²⁰ cm⁻³)", "B in Si"], "host": {"name": "Si", "space_group": "Fd-3m", "conventional_vectors_ang": {"a": [5.444, 0.0, 0.0], "b": [0.0, 5.444, 0.0], "c": [0.0, 0.0, 5.444]}, "about": "Its lattice was relaxed beforehand in our DFT code, with r²SCAN.", "conduction_edge_at": "0.83 of the way from Γ to X", "valence_edge_at": "Γ"}, "cell": {"about": "One neutral dopant in a periodic cell with the undoped lattice, so the dopants form an ordered array, all of them substitutional, with no pairs, clusters or compensating defects. It doesn't show whether so much can be dissolved, or how much of it would be active in a real sample. In particular, one neutral dopant can't form a negative DX centre by taking another's electron.", "formula": "Si63B", "nearest_dopants_apart_ang": 10.9, "vectors_ang": [[10.889, 0.0, 0.0], [0.0, 10.889, 0.0], [0.0, 0.0, 10.889]]}, "structure": {"method": "r²SCAN in VASP 6.6.1 (our patched build), on a k-mesh of 3×3×3, through Γ, with our own optimiser. PBEsol first relaxed 6 starts with no symmetry in a cell of 64 atoms: the dopant on its site, with its neighbours moved out or in, with a bond broken in either of two ways, and shaken. r²SCAN then relaxed the lowest few there, each with the symmetry that it nearly had, and the best once more with no symmetry and a bond stretched. A form with less symmetry is taken only if it's lower by about 0.03 eV. In r²SCAN, a dopant whose valence differs from the replaced atom's began with a moment, and unless one is given lost it, or was lower without it. A hybrid's own relaxation, which wasn't run, might trap a carrier that this leaves free.", "site": "Si site, beside 4 Si", "point_group": "-43m", "keeps_the_site's_symmetry": true, "dopant's_move_ang": 0.0, "bonds_ang": ["Si 2.093", "Si 2.093", "Si 2.093", "Si 2.093"], "the_replaced_atom's_bonds_ang": ["Si 2.357", "Si 2.357", "Si 2.357", "Si 2.357"], "atoms_near_the_dopant_ang": ["B 0.000 0.000 0.000", "Si -1.208 -1.208 -1.208", "Si -1.208 1.208 1.208", "Si 1.208 -1.208 1.208", "Si 1.208 1.208 -1.208", "Si -0.016 2.674 2.673", "Si 0.016 2.674 -2.674", "Si 0.016 -2.673 2.673", "Si -0.016 -2.673 -2.674", "Si 2.674 -0.016 2.673", "Si 2.674 0.016 -2.674", "Si 2.674 2.674 -0.016", "Si 2.674 -2.673 0.016", "Si -2.673 0.016 2.673", "Si -2.673 -0.016 -2.674", "Si -2.673 2.674 0.016", "Si -2.673 -2.673 -0.016"]}, "lattice_strain": {"method": "r²SCAN in VASP 6.6.1 (our patched build): the doped cell's stress, less the undoped cell's and corrected for the plane waves' cutoff and the forces left on its atoms, over the host's stiffness. This is the strain that would free the cell, to first order, averaged over the dopant's orientations. It includes the free carriers' own effect. The bands below are at the undoped lattice, and the gap's further change is the undoped host's under this strain, in r²SCAN.", "known_error": "Against measured lattices, for 17 dopants in Si, Ge, diamond, GaAs, GaSb and two oxides, the median error in the strain over the dopants' density was 0.25 Å³, or 9%, with every sign right, which passed our check. In those oxides, Nb's in SrTiO₃ was 1% too large, and Sn's in In₂O₃ 37% too small. It has no layered host.", "mean_linear_strain_percent": -0.457, "linear_strain_over_the_dopants'_density_ang3": -5.91, "gap's_further_change_eV": -0.023}, "bands": {"method": "Each method is a self-consistent run in VASP 6.6.1 (our patched build) on the structure above, with a Gaussian smearing of 0.08 eV and no spin–orbit coupling. Our own script unfolds its orbitals by projecting them on the host's Bloch states. A doped cell's band edge is where most of the weight of the host's edge state has gone, so the dopant's own states may lie in the gap beyond it. Where the dopant splits degenerate states, an edge or valley is the mean of those that fold onto one k-point of the cell. Changes are from the same cell with no dopant, and an edge's own shift is against the mean potential at the cores of the host's atoms beyond the dopant's neighbours. A share on an atom is that of the weight within all the atoms' spheres. Carriers count as free where over half of their orbital (or 35%, if that gives a whole number of them) lies on the host's few states nearest the edge, or nearly all on its nearest dozen, and the edge itself holds some. Two filled orbitals that share one such state evenly count as one. The plane waves reach 330 eV, with the PAW files B_GW and Si_GW. The undoped host's Fermi surface for that many carriers comes from fine k-meshes of its primitive cell, in the same method, at 0 K, and gives the rigid bands' values. The unfolded band's shift and slope at 4 pairs of k-points then give the values with the dopant, and those with the same carriers in a uniform background in its place. Those points lie away from the array's Bragg planes, on HSE06's surface for the nearest of 0.5, 1, 2 or 3 carriers in the cell. An ordered array also slows an orbital just by mixing in the host's states that it folds nearby, as a random alloy wouldn't. So the slope is divided by that which the same mixture of up to 14 of the nearest would have in the rigid bands. The Fermi level and the edges keep the array's repulsion between those states, except among nearly level ones, whose mean is taken. The optical mass is ne²/ε₀ωp², with ωp unscreened, so a measured plasma edge lies lower by about √ε∞. It has no enhancement by phonons. None of these functionals has the carriers' dynamical screening, which narrows a real doped crystal's gap, and only the hybrid has part of their exchange. The array folds host states near the valence edge onto each other, and the dopant's self-consistent potential mixes them. The scattering potential is the root-mean-square matrix element between those that first become nearly level, about 0.29 eV from the edge and 0.58 Å⁻¹ apart, times the cell's volume. Where a second band is nearly level at the same wavevector, the mean includes the element with it too, which may be zero by symmetry. In the Born approximation the rate of scattering between them goes as its square. It isn't a mobility, and says nothing of scattering between other states. It's left out where the dopant mixes them strongly with further levels.", "known_error": "The masses missed our check against measured plasma energies: for 10 pairs of host and dopant, HSE06's median error was 32%, and the meta-GGAs' 19 to 34%. In HSE06, Mo in In₂O₃ got no mass, and counts as a miss. P in Ge was within 1%, Sn in In₂O₃ about 10% too light, C in GaAs 45% too heavy, and Nb in SrTiO₃ 65% too light. Two labs' masses for Al in ZnO themselves differ by a factor of 1.8. The rise of the absorption edge, or of the Fermi level over the valence edge, missed our check: for 10 donors in oxides and GaN, HSE06's was always above the measured one, by a median of 0.24 eV, or 82%, and the meta-GGAs' by 0.23 to 0.29 eV. It had the right order in 39 of the 41 pairs of one lab's samples that differ by over 0.05 eV. The gap's narrowing by carriers missed our check: for Si in β-Ga₂O₃ and Zn in GaAs, HSE06 gave only about 12% of that inferred from measurements, and the meta-GGAs about 5%. In our tests on F in ZnO and Al in Si, a cutoff of 620 eV with finer grids moved the meta-GGAs' change of gap, Fermi level and mass by at most 1%. For Al in 54 atoms of Si, a finer k-mesh moved HSE06's by 3%, 1% and under 1%. The array's shape matters. For 147 dopants in two shapes of cell, scaled to one concentration, r²SCAN's change of gap differed by a median of 0.012 eV (28% of it), and for one in ten by over 0.04 eV, or more than its own size. Between two shapes of cell, for 120 donors and acceptors in r²SCAN, the dopant's effect on the Fermi level differed by a median of 0.006 eV (2% of its depth), and for one in ten by over 0.04 eV (9%). Its effect on the mass differed by under 4% of the mass for nine in ten.", "HSE06, a screened hybrid": {"k_mesh": "2×2×2, shifted off Γ", "spin": "It was run without spin.", "outcome": "Each dopant gives 1 free hole to the host's valence band, or 7.7×10²⁰ cm⁻³.", "undoped_gap_eV": 1.142, "gap_change_eV": -0.039, "conduction_edge": {"shift_eV": 0.069, "weight_kept_percent": 100, "on_the_dopant_percent": 0.6}, "valence_edge": {"shift_eV": 0.108, "weight_kept_percent": 99, "on_the_dopant_percent": 2.2}, "free_holes": {"with_the_dopant": {"fermi_level_below_the_valence_edge_eV": 0.257, "fermi_level_below_the_conduction_edge_eV": 1.36, "optical_mass_in_electron_masses": 0.362, "unscreened_plasma_energy_eV": 1.72}, "undoped_in_a_uniform_background": {"gap_change_eV": -0.007, "fermi_level_below_the_valence_edge_eV": 0.259, "optical_mass_in_electron_masses": 0.362, "unscreened_plasma_energy_eV": 1.72}, "undoped_with_rigid_bands": {"fermi_level_below_the_valence_edge_eV": 0.254, "optical_mass_in_electron_masses": 0.364, "unscreened_plasma_energy_eV": 1.71, "states_at_the_fermi_level_per_eV_cm3": 4.7e+21}}, "band_at_the_fermi_surface": {"slope_over_the_undoped_band's": 1.0, "at_each_pair_of_k_points": [1.01, 1.0, 1.0, 1.0], "with_only_the_seven_nearest_put_down_to_the_array": 1.0, "with_the_array's_own_slowing": 1.0, "weight_kept_percent": 99, "on_the_dopant_percent": 2.1, "mostly_in_its_shell": "p", "on_the_replaced_atom_when_undoped_percent": 1.6}, "scattering_potential_for_holes_eV_ang3": 31.0}, "r²SCAN, a meta-GGA": {"k_mesh": "6×6×6, shifted off Γ", "spin": "It was run without spin.", "outcome": "Each dopant gives 1 free hole to the host's valence band, or 7.7×10²⁰ cm⁻³.", "undoped_gap_eV": 0.779, "gap_change_eV": -0.013, "conduction_edge": {"shift_eV": 0.069, "weight_kept_percent": 100, "on_the_dopant_percent": 0.6}, "valence_edge": {"shift_eV": 0.082, "weight_kept_percent": 99, "on_the_dopant_percent": 2.2}, "free_holes": {"with_the_dopant": {"fermi_level_below_the_valence_edge_eV": 0.255, "fermi_level_below_the_conduction_edge_eV": 1.021, "optical_mass_in_electron_masses": 0.361, "unscreened_plasma_energy_eV": 1.72}, "undoped_in_a_uniform_background": {"gap_change_eV": 0.016, "fermi_level_below_the_valence_edge_eV": 0.257, "optical_mass_in_electron_masses": 0.36, "unscreened_plasma_energy_eV": 1.72}, "undoped_with_rigid_bands": {"fermi_level_below_the_valence_edge_eV": 0.257, "optical_mass_in_electron_masses": 0.359, "unscreened_plasma_energy_eV": 1.72, "states_at_the_fermi_level_per_eV_cm3": 4.7e+21}, "rigid_bands'_change_with_spin_orbit_coupling": {"fermi_level's_depth_eV": 0.015, "optical_mass_percent": 2}}, "band_at_the_fermi_surface": {"slope_over_the_undoped_band's": 1.0, "at_each_pair_of_k_points": [1.0, 1.0, 1.0, 1.0], "with_only_the_seven_nearest_put_down_to_the_array": 0.99, "with_the_array's_own_slowing": 0.99, "weight_kept_percent": 99, "on_the_dopant_percent": 2.2, "mostly_in_its_shell": "p", "on_the_replaced_atom_when_undoped_percent": 1.6}, "scattering_potential_for_holes_eV_ang3": 30.0}, "TASK, a meta-GGA made for band gaps": {"k_mesh": "6×6×6, shifted off Γ", "spin": "It was run without spin.", "outcome": "Each dopant gives 1 free hole to the host's valence band, or 7.7×10²⁰ cm⁻³.", "undoped_gap_eV": 1.024, "gap_change_eV": -0.017, "conduction_edge": {"shift_eV": 0.076, "weight_kept_percent": 100, "on_the_dopant_percent": 0.6}, "valence_edge": {"shift_eV": 0.093, "weight_kept_percent": 99, "on_the_dopant_percent": 2.3}, "free_holes": {"with_the_dopant": {"fermi_level_below_the_valence_edge_eV": 0.288, "fermi_level_below_the_conduction_edge_eV": 1.295, "optical_mass_in_electron_masses": 0.328, "unscreened_plasma_energy_eV": 1.81}, "undoped_in_a_uniform_background": {"gap_change_eV": 0.017, "fermi_level_below_the_valence_edge_eV": 0.29, "optical_mass_in_electron_masses": 0.328, "unscreened_plasma_energy_eV": 1.81}, "undoped_with_rigid_bands": {"fermi_level_below_the_valence_edge_eV": 0.29, "optical_mass_in_electron_masses": 0.327, "unscreened_plasma_energy_eV": 1.81, "states_at_the_fermi_level_per_eV_cm3": 4.2e+21}}, "band_at_the_fermi_surface": {"slope_over_the_undoped_band's": 1.0, "at_each_pair_of_k_points": [1.0, 1.0, 1.0, 1.0], "with_only_the_seven_nearest_put_down_to_the_array": 1.0, "with_the_array's_own_slowing": 0.99, "weight_kept_percent": 99, "on_the_dopant_percent": 2.2, "mostly_in_its_shell": "p", "on_the_replaced_atom_when_undoped_percent": 1.6}, "scattering_potential_for_holes_eV_ang3": 33.0}, "LAK, a meta-GGA made for gaps and bonding": {"k_mesh": "6×6×6, shifted off Γ", "spin": "It was run without spin.", "outcome": "Each dopant gives 1 free hole to the host's valence band, or 7.7×10²⁰ cm⁻³.", "undoped_gap_eV": 1.137, "gap_change_eV": -0.013, "conduction_edge": {"shift_eV": 0.073, "weight_kept_percent": 100, "on_the_dopant_percent": 0.6}, "valence_edge": {"shift_eV": 0.086, "weight_kept_percent": 99, "on_the_dopant_percent": 2.3}, "free_holes": {"with_the_dopant": {"fermi_level_below_the_valence_edge_eV": 0.252, "fermi_level_below_the_conduction_edge_eV": 1.376, "optical_mass_in_electron_masses": 0.377, "unscreened_plasma_energy_eV": 1.68}, "undoped_in_a_uniform_background": {"gap_change_eV": 0.016, "fermi_level_below_the_valence_edge_eV": 0.254, "optical_mass_in_electron_masses": 0.376, "unscreened_plasma_energy_eV": 1.69}, "undoped_with_rigid_bands": {"fermi_level_below_the_valence_edge_eV": 0.254, "optical_mass_in_electron_masses": 0.375, "unscreened_plasma_energy_eV": 1.69, "states_at_the_fermi_level_per_eV_cm3": 4.8e+21}}, "band_at_the_fermi_surface": {"slope_over_the_undoped_band's": 0.99, "at_each_pair_of_k_points": [0.99, 0.99, 0.99, 0.99], "with_only_the_seven_nearest_put_down_to_the_array": 0.99, "with_the_array's_own_slowing": 0.99, "weight_kept_percent": 99, "on_the_dopant_percent": 2.2, "mostly_in_its_shell": "p", "on_the_replaced_atom_when_undoped_percent": 1.6}, "scattering_potential_for_holes_eV_ang3": 31.0}, "agreement": "The methods agree on the number of free carriers. At the undoped lattice the gap narrows in HSE06, r²SCAN, TASK and LAK. Against the rigid bands', the optical mass changes by no more than 8% in HSE06, r²SCAN, TASK and LAK."}, "run_times": ["PBEsol relaxation of a doped cell in VASP, 6 runs (64 atoms): 205 to 463 s each on 8 vCPUs (AMD EPYC, Intel Xeon).", "r²SCAN relaxation of a doped cell in VASP (64 atoms): 460 s on 16 vCPUs (Intel Xeon).", "r²SCAN relaxation of a doped cell in VASP (64 atoms): 1,049 s on 32 vCPUs (AMD EPYC).", "r²SCAN bands of the doped cell in VASP (64 atoms): 521 s on 16 vCPUs (AMD EPYC).", "r²SCAN stress of the doped cell in VASP (64 atoms): 537 s on 16 vCPUs (AMD EPYC).", "r²SCAN stress of the undoped cell in VASP (64 atoms): 514 s on 16 vCPUs (AMD EPYC).", "r²SCAN bands of the undoped cell in VASP (64 atoms): 551 s on 16 vCPUs (AMD EPYC).", "r²SCAN bands of the undoped cell with carriers in a uniform background in VASP (64 atoms): 465 s on 16 vCPUs (AMD EPYC).", "TASK bands of the doped cell in VASP (64 atoms): 614 s on 16 vCPUs (AMD EPYC).", "TASK bands of the undoped cell in VASP (64 atoms): 495 s on 16 vCPUs (AMD EPYC).", "TASK bands of the undoped cell with carriers in a uniform background in VASP (64 atoms): 505 s on 16 vCPUs (AMD EPYC).", "LAK bands of the doped cell in VASP (64 atoms): 779 s on 16 vCPUs (AMD EPYC).", "LAK bands of the undoped cell in VASP (64 atoms): 468 s on 16 vCPUs (AMD EPYC).", "LAK bands of the undoped cell with carriers in a uniform background in VASP (64 atoms): 487 s on 16 vCPUs (Intel Xeon).", "HSE06 bands of the doped cell in VASP (64 atoms): 1,193 s on 32 vCPUs (AMD EPYC).", "HSE06 bands of the undoped cell in VASP (64 atoms): 1,573 s on 32 vCPUs (AMD EPYC).", "HSE06 bands of the undoped cell with carriers in a uniform background in VASP (64 atoms): 1,330 s on 32 vCPUs (AMD EPYC)."]}